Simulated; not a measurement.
{"formula": "HfFeAl3", "space_group": "Pnma", "property": "altermagnetism and spin splitting", "method": {"name": "r²SCAN", "program": "dft", "known_error": "Its classing of a given order agreed with a second analysis for all 137 antiferromagnets in our tests, so it is as sure as the calculated order and structure."}, "notes": ["The values leave out spin–orbit coupling.", "The remaining notes are on the crystal's structure and ground state.", "r²SCAN puts the magnetic metals Cr, Fe and Co too low in energy beside many of their compounds, so one that has been made can seem unstable, most of all where that element is among its competing phases.", "r²SCAN can give a metal moments that are too large, or that the real one lacks, and can choose the wrong order."], "caution": "The crystal's structure or ground state is in some doubt; see the notes after the results.", "structure": {"cell": {"a": 8.141, "b": 3.857, "c": 10.256}, "sites": [["Hf", "4c", 0.2016, 0.25, 0.0098], ["Fe", "4c", 0.1359, 0.25, 0.3612], ["Al", "4c", 0.0447, 0.25, 0.5857], ["Al", "4c", 0.335, 0.25, 0.7189], ["Al", "4c", 0.4131, 0.25, 0.2944]], "relaxed_in": "r²SCAN", "starting_structure": "a calculated one from the Alexandria database"}, "values": {"is_altermagnet": false, "largest_spin_moment_within_a_sphere_μB": 1.73, "best_other_order_less_best_altermagnet_meV_per_magnetic_atom": -53}, "ground_state": {"method": "r²SCAN", "program": "dft", "energy_above_hull_meV_per_atom": 151, "magnetic_order": "antiferromagnetic"}, "notes_on_the_results": {"notes": ["In the calculated order, spins are opposed in all of the Fe–Fe pairs at 3.86 Å and in half at 4.09 Å. The real crystal's pattern can be another.", "It isn't an altermagnet, since a translation takes one spin's atoms to the other's, which makes the two spins' bands the same at every k-point. Of the orders that were searched, the best altermagnet lies 53 meV per Fe higher. That compares the best order of each sort on the structure and k-points of the search's rougher runs, and so leaves out what each gains by relaxing.", "The remaining notes are on the crystal's structure and ground state.", "In its magnetic order, a distortion strains the crystal by up to 0.2%, which is averaged out in the structure that is given."]}}